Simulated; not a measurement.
{"formula": "KTaO3", "space_group": "Pm-3m", "property": "the elastic constants, and the bulk, shear and Young's moduli", "method": {"name": "small strains, starting from the crystal as relaxed in r²SCAN", "program": "our DFT code", "run_in": "r²SCAN", "as_run": ["Our DFT code strained the relaxed crystal, in r²SCAN."], "in_general": "The cell is strained slightly along each independent direction, its atoms are relaxed, and the elastic constants are read from the stresses, in the ground state's own method and magnetic order. The moduli are Hill's means for a dense polycrystal at 0 K. They say how a perfect crystal gives at first, and nothing of when it yields or breaks. Our DFT code, VASP or ABINIT gives the forces and stresses, and our own scripts fit the constants to them. Outside our DFT code they also relax the atoms, and they correct VASP's stress for its cutoff."}, "notes": ["Our DFT code strained the relaxed crystal, in r²SCAN."], "structure": {"cell": {"a": 3.99}, "sites": [["K", "1a", 0, 0, 0], ["Ta", "1b", 0.5, 0.5, 0.5], ["O", "3c", 0, 0.5, 0.5]], "relaxed_in": "r²SCAN", "starting_structure": "a measured one from the Crystallography Open Database"}, "values": {"bulk_modulus_in_GPa": 209, "shear_modulus_in_GPa": 135, "Young's_modulus_in_GPa": 334}, "notes_on_the_results": {"notes": ["Elastic constants in GPa (atoms relaxed under strains of about 1%): C₁₁ = 462, C₁₂ = 82.9, C₄₄ = 108.", "A polycrystal, by Hill's mean: bulk modulus 209 GPa, shear modulus 135 GPa, Young's modulus 334 GPa, Poisson's ratio 0.23."]}, "run_times": {"this_calculation": ["Our DFT code, r²SCAN relaxation in a fixed cell for the elastic constants, 2 runs (5 atoms, 250 k-points, 1 step): 4 s each on 4 vCPUs (AMD EPYC)."]}}